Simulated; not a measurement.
{"formula": "CaY2ZrO6", "space_group": "R3", "property": "point defect", "of": {"defect": "F on O's site", "site": ["O", "9b", 0.0586, 0.6748, 0.2741]}, "method": {"name": "HSE06 supercell at one k-point, with the atoms held where r²SCAN left them after a search in PBEsol, and corrected for its size", "program": "VASP 6.6.1, with our DFT code for the band gap and the permittivities, and pydefect 0.10.1 for the correction"}, "notes": ["A charge more negative than −1 would be unusual for this defect, and isn't counted. Its last electrons may be trapped on the host's atoms beside it.", "Only the nearest neighbours are listed, so longer bonds may be left out.", "The remaining notes are on the crystal's structure and ground state.", "The gap in r²SCAN is typically 20 to 30% too narrow, by our tests."], "caution": "Some of these results are doubtful; see the notes after them.", "structure": {"cell": {"a": 5.707, "c": 14.949}, "sites": [["Ca", "3a", 0, 0, 0], ["Y", "3a", 0, 0, 0.2188], ["Y", "3a", 0, 0, 0.7207], ["Zr", "3a", 0, 0, 0.5086], ["O", "9b", 0.01, 0.3697, 0.7807], ["O", "9b", 0.0586, 0.6748, 0.2741]], "relaxed_in": "r²SCAN", "starting_structure": "a calculated one from the Alexandria database"}, "values": {"host_band_gap_eV": 6.23, "stable_charges": null, "transition_levels": [{"charges": "+1/-1", "above_valence_band_eV": null, "below_conduction_band_eV": null}]}, "ground_state": {"method": "r²SCAN", "program": "our DFT code", "energy_above_hull_meV_per_atom": 43, "magnetic_order": "none"}, "notes_on_the_results": {"notes": ["Charges from +1 to −3 were calculated, in a supercell of 60 atoms whose images lie 10.0 Å apart. There, at one mean-value k-point, away from Γ, VASP relaxed 21 defect structures with PBEsol, and then, with r²SCAN, the best at each charge that the defect held. A relaxation stops, often at its first step in the second functional, once it is predicted to gain under 4 meV more in the first or 8 meV in the second, and that gain is counted. One that runs out of steps may have up to 50 meV left. The size correction (after Kumagai and Oba) uses a static permittivity of 14.8 to 15.3 by axis. Of two sites it is on the one that is lowest at a charge of +1, by 0.25 eV in PBEsol. Its other charges were started only there, and on another site its levels may differ.", "VASP then ran HSE06 on five of the defect's structures and on the perfect cell, with the atoms held. Those are the states that were stable in r²SCAN or might become so, and the hybrid hasn't tested any other charge. The valence-band top is the perfect cell's highest level, moved by r²SCAN's step from its k-point to the true top, and the gap of 6.2 eV is HSE06's by our DFT code.", "The study in r²SCAN has these doubts. At a charge of −2, but for the move of the conduction-band bottom to HSE06's, electrons are bound hardly more deeply than in the perfect crystal, if at all, and may lie on the host. So that charge isn't counted. By this method an electron also traps itself in the perfect crystal, by 0.60 eV, so no more than the rest of its depth binds it to the defect. Whether a charge more negative than 0 is stable isn't known, since that turns on an energy that this method can't give. The hybrid ran only on its structures, so a level beside a charge of −2 isn't settled here either.", "As the Fermi level rises through the gap, the defect's charge seems to go from +1 to −1, then −2. (+1/−1) isn't settled: at a charge of 0, the study in r²SCAN, with self-interaction taken out, traps its electron, and the hybrid binds it less than that study does, and by under 0.6 eV if at all, on a structure from that study. Whatever that state's energy, the charges +1 and −1 cross 5.69 eV above the valence-band top and 0.54 eV below the conduction-band bottom, so the donor level is at least that deep. The charge of −1 may not be stable at all, since the state at a charge of 0 may lie lower. (−1/−2) isn't settled, and came out 6.03 eV above the valence-band top and 0.20 eV below the conduction-band bottom.", "Counting from the valence-band top, the study from r²SCAN's energies, in the same gap, has (+1/0) at 5.22 eV; (0/−2) unsettled at 5.92 eV; (−2/−3) at 6.22 eV. That study's energy at a charge of 0 isn't plain r²SCAN's, whose self-interaction tends to spread a carrier. The trapped electron's energy is taken from its orbital, as calculated in the same structure without that carrier. Not all of that study's levels are settled.", "At a charge of +1, it has 2 Y at 2.29 to 2.47 Å, 1 Ca at 2.32 Å, 1 Zr at 2.40 Å and 2 O at 2.75 to 2.79 Å, where O had 1 Zr at 2.17 Å, 2 Y at 2.20 to 2.32 Å, 1 Ca at 2.29 Å and 2 O at 2.76 Å. At a charge of −1, it has 1 Ca at 2.25 Å, 2 Y at 2.33 to 2.43 Å, 1 Zr at 2.40 Å and 2 O at 2.47 to 2.49 Å, where O had 1 Zr at 2.17 Å, 2 Y at 2.20 to 2.32 Å and 1 Ca at 2.29 Å (of which 1 Y is now 3.81 Å away), and lies 1.5 Å off the site. At a charge of −2, with one unpaired electron and 67% of the atoms' spin on two Zr, it has 1 Ca at 2.27 Å, 2 Y at 2.35 to 2.40 Å, 1 Zr at 2.39 Å and 2 O at 2.48 to 2.51 Å, where O had 1 Zr at 2.17 Å, 2 Y at 2.20 to 2.32 Å and 1 Ca at 2.29 Å (of which 1 Y is now 3.69 Å away), and lies 1.5 Å off the site.", "With self-interaction taken out, the study in r²SCAN traps an electron 1.01 eV from the conduction-band bottom, at a charge of 0. Methods can differ by half an eV or more on such a carrier, even on one structure.", "That near the conduction-band bottom, and at so high a charge, (−1/−2) may not lie in the gap at all, given the error of the correction for the cell's size.", "These further numbers aren't settled. A state at a charge of 0 isn't counted, since a carrier is bound less than in r²SCAN with its self-interaction taken out. If it is counted, then by HSE06's own states, at +1, 0, −1, −2 and −3, the metastable (+1/0) lies 0.47 eV below the conduction-band bottom.", "HSE06 often makes so wide a gap too narrow, by a few tenths of an eV or, in the widest, by over 2 eV, so levels may lie further from one edge or both than is given, and one just inside the true gap may be missed."], "on_the_method": {"known_error": "Twenty donors' levels were 0.13 eV from measured ones on average, but the eight deeper than 0.1 eV were 0.3 off and the worst 1.2."}}, "run_times": {"this_property": ["Our DFT code, r²SCAN single point (10 atoms, 4×4×4 k-mesh): 6 s on 4 vCPUs (AMD EPYC).", "Our DFT code, HSE06 single point with band energies (10 atoms, 50 k-points, bands at 6 k-points): 74 s on 16 vCPUs (AMD EPYC).", "Our DFT code, r²SCAN single point with band energies (10 atoms, 5×5×5 k-mesh, bands at 4 k-points): 5 s on 4 vCPUs (AMD EPYC).", "Our DFT code, r²SCAN DFPT Γ-point phonons, permittivity and Born charges with their ground state (10 atoms, 4×4×4 k-mesh, further k-points of its own for the field's response): 19 s on 16 vCPUs (AMD EPYC).", "pydefect, finite-size charge corrections, 33 runs: 2 to 5 s each on 4 vCPUs, summing to 75 s.", "Its runs, timed or not, include those on the perfect crystal, and the semilocal search for the defect's structures."]}}